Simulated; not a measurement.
{"formula": "BeSnAs2", "space_group": "I-42d", "property": "doping limits", "method": {"name": "r²SCAN supercells of the charged native defects, at one k-point, corrected for their size, and set against HSE06's band edges", "program": "VASP 6.6.1, with our DFT code for the band edges and the permittivity, and pydefect 0.10.1 for the correction", "known_error": "Where two crystals' limits differed by 0.75 eV or more, the one with the lower value had reached the higher measured carrier density in 26 of 26 p-type pairs, mostly against three oxides, and 36 of 47 n-type ones, and in wide gaps the limits can be too hopeful by 0.7 eV or more."}, "notes": ["The limits are from vacancies of Be, Sn and As; interstitial Be, Sn and As; the antisites As on Be, As on Sn, Be on As, Sn on Be, Be on Sn and Sn on As. Net charges are in brackets, with any spin. With its electrons paired, each is taken at its usual charges, or, if it has none, at growing charges of both signs, up to one that is too great for it, and beyond 4 only as far as its ions' full charges lead. Unpaired electrons are tried where one of those states has a level for them. A listed state needn't be the defect's stable one anywhere in the gap, and at a high charge may include carriers that the host traps beside it. The supercell has 48 atoms, and its images lie 10.5 Å apart. There, at one mean-value k-point, away from Γ, VASP relaxed 66 defect structures with PBEsol, and then, with r²SCAN, each defect's best at each charge that it held. A relaxation stops, often at its first step in the second functional, once it is predicted to gain under 4 meV more in the first or 8 meV in the second, and that gain is counted. One that runs out of steps may have up to 50 meV left. The size correction (after Kumagai and Oba) uses a static permittivity of 13.2 to 13.3 by axis.", "A limit is the Fermi level at which the first of these native defects costs nothing, and says nothing of whether a dopant dissolves or is shallow.", "The remaining notes are on the crystal's structure and ground state.", "With spin–orbit coupling a gap in r²SCAN is usually too narrow, so it needn't be nearer the real one than the gap without."], "structure": {"cell": {"a": 5.613, "c": 11.295}, "sites": [["Be", "4a", 0, 0, 0], ["Sn", "4b", 0, 0, 0.5], ["As", "8d", 0.1974, 0.25, 0.125]], "relaxed_in": "r²SCAN", "starting_structure": "a calculated one from the Materials Project"}, "values": {"host_band_gap_eV": 1.33, "p_type_limit_above_valence_band_eV": -0.39, "n_type_limit_below_conduction_band_eV": 0.06, "growth_for_these_limits": "the best for each doping"}, "ground_state": {"method": "r²SCAN", "program": "our DFT code", "energy_above_hull_meV_per_atom": 0, "magnetic_order": "none"}, "notes_on_the_results": {"notes": ["Aligned by the mean electrostatic potential, HSE06's valence-band top lies 0.19 eV below r²SCAN's, and its conduction-band bottom 0.16 eV above r²SCAN's, whose gap is 0.98 eV with the supercell's settings. These values leave out spin–orbit coupling, which narrows the ground state's gap by 0.11 eV. The chemical potentials are bounded by the crystal's competing phases, calculated in our DFT code with r²SCAN at 0 K. Any lower form of its own formula is ignored.", "p-type limit: −0.39 eV, counted from the valence-band top into the gap, and so inside the band. Only with the Fermi level there would Sn on Be (2+) cost nothing. This is in the growth that favours p-type doping most, with chemical potentials, counted from the elements at 0 K, of −0.10 eV for Be, −0.29 eV for Sn and −0.31 eV for As, in equilibrium with solid BeAs₂ (structure by analogy) and solid Be₃As₂ from our own calculations. The limit depends on how stable solid BeAs₂ and solid Be₃As₂ really are, for which only a predicted structure was used.", "In that growth, with the Fermi level at the valence-band top, the formation energies, in the order in which the donors would pin it, are 0.77 eV for Sn on Be (2+), 2.08 eV for As on Be (3+), 0.69 eV for As on Sn (+), 1.48 eV for interstitial Be (2+), 1.98 eV for As on Be (2+, spin 1/2), 3.29 eV for Be on As (3+), 3.78 eV for interstitial As (3+), 5.76 eV for interstitial Sn (4+), 2.97 eV for Be on As (2+, spin 1/2), 1.55 eV for the As vacancy (+), 4.79 eV for interstitial Sn (3+, spin 1/2), 3.44 eV for interstitial As (2+, spin 1/2), 3.99 eV for interstitial Sn (2+), 2.26 eV for As on Be (+), 2.64 eV for Be on As (+), 3.46 eV for interstitial As (+) and 4.59 eV for interstitial Sn (+, spin 1/2). Where a defect costs more at a greater charge, by these energies it never takes that charge with the Fermi level in the gap. Sn on Be (2+) has 4 As at 2.56 Å, where Be had 4 As at 2.28 Å.", "n-type limit: 0.06 eV, counted from the conduction-band bottom into the gap. With the Fermi level there, Be on Sn (2−) costs nothing. By HSE06's edges that is too near the edge to tell whether n-type doping is hindered. This is in the growth that favours n-type doping most, with chemical potentials, counted from the elements at 0 K, of −0.85 eV for Be, −0.15 eV for Sn and −0.01 eV for As, in equilibrium with solid SnAs₂ (structure by analogy) and solid SnAs (structure by analogy). The limit depends on how stable solid SnAs really is, for which only a predicted structure was used.", "In that growth, with the Fermi level at the conduction-band bottom, the formation energies, in the order in which the acceptors would pin it, are −0.11 eV for Be on Sn (2−), 0.07 eV for the Be vacancy (2−), 2.40 eV for the Sn vacancy (4−), 1.93 eV for the Sn vacancy (3−, spin 1/2), 0.83 eV for the Be vacancy (−, spin 1/2), 2.17 eV for the Sn vacancy (2−, spin 1), 1.13 eV for Sn on As (−), 3.57 eV for interstitial As (3−), 1.19 eV for Be on Sn (−, spin 1/2), 3.98 eV for Be on As (3−), 1.53 eV for the As vacancy (−), 3.53 eV for Be on As (2−, spin 1/2), 2.70 eV for the Sn vacancy (−, spin 3/2), 2.75 eV for interstitial As (−) and 3.33 eV for Be on As (−). Where a defect costs more at a greater charge, by these energies it never takes that charge with the Fermi level in the gap. Be on Sn (2−) has 4 As at 2.33 Å, where Sn had 4 As at 2.62 Å.", "The As vacancy (3+), the As vacancy (2+), Be on As (5+) and Be on As (4+) are left out, since each doesn't hold that charge here, and takes electrons from the valence band or from distant atoms. The As vacancy (3−), the As vacancy (2−) and interstitial As (2−) are left out, since each doesn't hold that charge here, and gives electrons to the conduction band or to distant atoms. Whether a defect holds a charge was tested only in PBEsol or r²SCAN, so a state that is left out might be held with the Fermi level between r²SCAN's band edge and HSE06's. Both limits lie beyond r²SCAN's own band edges, so such a state could pin the Fermi level sooner. A hole or an electron in a wide orbital that is made of a band's own states is taken to move with that band's edge from r²SCAN to HSE06. The formation energies above include that change, which is 0.38 eV for interstitial Sn (4+), 0.19 eV for interstitial Sn (3+, spin 1/2), 0.32 eV for the Sn vacancy (4−), 0.32 eV for interstitial As (3−), 0.32 eV for Be on As (3−), 0.32 eV for Be on As (2−, spin 1/2) and 0.19 eV for Be on Sn (−, spin 1/2).", "The remaining notes are on the crystal's structure and ground state.", "At its size, the gap in r²SCAN is typically 20 to 40% too narrow, by our tests, and can be under half the real one."]}, "run_times": {"this_property": ["Our DFT code, r²SCAN single point (8 atoms, 75 k-points): 9 s on 4 vCPUs (Intel Xeon Platinum 8375C).", "Our DFT code, HSE06 single point with band energies, 2 runs (8 atoms, 75 k-points, bands at 1 k-point): 29 s each on 16 vCPUs.", "Our DFT code, r²SCAN single point with band energies (8 atoms, 5×5×5 k-mesh, bands at 4 k-points): 6 s on 4 vCPUs (AMD EPYC).", "Our DFT code, r²SCAN DFPT Γ-point phonons, permittivity and Born charges with their ground state (8 atoms, 147 k-points, 8×8×8 k-mesh for the density and further k-points of its own for the field's response): 5.8 min on 4 vCPUs (Intel Xeon Platinum 8375C).", "pydefect, finite-size charge corrections, 100 runs: 1 to 4 s each on 4 vCPUs (AMD EPYC), summing to 3.6 min.", "Its runs, timed or not, include those on the perfect crystal, and any on an element, but not those behind its hull of competing phases."]}}